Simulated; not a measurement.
{"formula": "RbMgAlF6", "space_group": "Imma", "property": "band gap", "method": {"name": "HSE06, without phonons or spin–orbit coupling, but for the values that name the coupling", "program": "dft"}, "notes": ["HSE06's band edges were sought on its k-mesh, at points where the ground state's bands lie at or near their edges, and where its own levels pointed to a narrower gap. So a place that symmetry doesn't fix is usually taken from those bands, and is only rough.", "Coordinates of k are in the reciprocal axes of the conventional cell."], "structure": {"cell": {"a": 6.997, "b": 7.112, "c": 9.945}, "sites": [["Rb", "4e", 0, 0.25, 0.6277], ["Mg", "4a", 0, 0, 0], ["Al", "4c", 0.25, 0.25, 0.25], ["F", "4e", 0, 0.25, 0.302], ["F", "4e", 0, 0.25, 0.9192], ["F", "16j", 0.2061, 0.0709, 0.1276]], "relaxed_in": "r²SCAN", "starting_structure": "a calculated one from the Materials Project"}, "values": {"band_gap_eV": 8.9, "gap_type": "indirect", "valence_top_at": "near k = (0, 0.6, 0)", "conduction_bottom_at": "Γ", "least_direct_gap_eV": 9.1, "least_direct_gap_at": "Γ", "band_gap_with_spin_orbit_eV": 8.9}, "ground_state": {"method": "r²SCAN", "program": "dft", "energy_above_hull_meV_per_atom": 0, "band_gap_eV": 7.58, "magnetic_order": "none"}, "notes_on_the_results": {"notes": ["Spin–orbit coupling doesn't change the gap in r²SCAN on this structure, and so is taken not to change HSE06's."], "on_the_method": {"known_error": "In our tests on 19 halides to which it gave over 6 eV, HSE06 was 2 eV narrower than the measured gap on average."}}, "run_times": {"this_property": ["HSE06 single point with band energies (18 atoms, 3×3×3 k-mesh, bands at 6 k-points): 15 s on 16 vCPUs (AMD EPYC).", "r²SCAN+SOC single point with band energies (18 atoms, 48 k-points, with a search for the band edges over many further k-points): 15 s on 16 vCPUs (AMD EPYC).", "Together these used 8.0 vCPU-minutes.", "Of these, the runs added for a study of the band edges with spin–orbit coupling (methods run: r²SCAN+SOC) used 4.0 vCPU-minutes.", "A calculation may also rest on runs that weren't added for it."]}}